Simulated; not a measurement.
{"formula": "ZrSiSe", "space_group": "P4/nmm", "property": "orbital make-up of the electronic states", "method": {"name": "r²SCAN, with Löwdin's projections of the states", "program": "our DFT code", "known_error": "In our tests on 61 crystals, our DFT code and VASP agreed within 0.05 eV on a centre and 1 point on a share nine times in ten, but another choice of orbitals often changes a share by 10 to 60% of itself, and typically moves a centre by 0.1 eV, or by 0.3 for an early metal's d and 0.7 for a metal's p."}, "notes": ["Our DFT code projects the states on free atoms' orbitals, made orthogonal by Löwdin's method, and our own script averages over energy, so counts and shares are approximate.", "A shell's centre is the mean energy of the middle 80% of its filled states, over all its element's atoms, and its marks are the means around their 10% and 90% points. Its count includes its share of the bonds, so a formally empty shell has one too.", "Energies are from the Fermi level, and states are counted down to −17 eV. A shell may have gaps between its marks, so its centre is a mean and needn't be a level. Weight in a distant band can pull a mark far out, and the centre too.", "Densities of states are of both spins, and are converged to about 5%, except beside narrow peaks and in dips. Those at the Fermi level are averaged over about 0.1 eV, so beside a steep edge they take in its tail.", "The rest of the states lies in shells that aren't named, such as most elements' outer s, or in no orbital, as between the atoms. Most metals' empty p shells aren't projected on, so their neighbours' counts and shares take in part of that weight.", "These states are calculated without spin–orbit coupling, which would split Se 4p."], "values": {"filled_shells": {"Zr 4d": {"electrons_per_atom": 3.0, "centre_eV": -3.27, "lower_mark_eV": null, "upper_mark_eV": -1.1}, "Si 3p": {"electrons_per_atom": 2.8, "centre_eV": null, "lower_mark_eV": null, "upper_mark_eV": -1.5}, "Se 4p": {"electrons_per_atom": 4.5, "centre_eV": -3.95, "lower_mark_eV": -5.8, "upper_mark_eV": -2.0}}, "states_at_the_fermi_level_per_eV_per_atom": 0.083, "mean_states_per_eV_per_atom_in_ranges_from_the_fermi_level": {"−1.5 to 0 eV": 0.22, "−0.3 to 0 eV": 0.1, "0 to 0.3 eV": 0.13, "0 to 1.5 eV": 0.36}, "shares_at_the_fermi_level_percent": {"Zr 4d": 59, "Si 3p": 19, "Se 4p": 13, "the rest": 9}, "states_at_the_fermi_level_per_eV_per_atom_of_its_element": {"Zr 4d": 0.15, "Si 3p": 0.046, "Se 4p": 0.033}}, "structure": {"origin_choice": 2, "cell": {"a": 3.595, "c": 8.783}, "sites": [["Zr", "2c", 0.25, 0.25, 0.2459], ["Si", "2a", 0.75, 0.25, 0], ["Se", "2c", 0.25, 0.25, 0.6328]], "relaxed_in": "r²SCAN", "starting_structure": "a measured one from the Crystallography Open Database"}, "ground_state": {"method": "r²SCAN", "program": "our DFT code", "energy_above_hull_meV_per_atom": 0, "magnetic_order": "none"}, "notes_on_the_results": {"notes": ["Part of Si 3p lies far down, among the s bands, which pull its lower mark down to −8.9 eV, and can pull its centre too, which comes out at −3.83 eV, so neither is given as a value.", "Part of Zr 4d lies far down, among the s bands, which pull its lower mark down to −8.4 eV, so that isn't given as a value.", "Within 1.5 eV of the Fermi level the density of states, per eV and atom and averaged over about 0.1 eV, is highest (0.53) at +1.05 eV. Within 1.5 eV of the Fermi level it is lowest (0.046) at −0.05 eV."]}, "run_times": {"this_property": ["Our DFT code, r²SCAN single point with density of states (6 atoms, 400 k-points, 2,592-point k-mesh for the density of states): 30 s on 4 vCPUs (Intel Xeon)."]}}